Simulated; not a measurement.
{"formula": "Ni7Pd5", "space_group": "C2/m", "property": "barrier to an atom's migration", "of": {"atom": "Ni", "mechanism": "vacancy", "path": "the easiest that leads in all three directions"}, "method": {"name": "r²SCAN in a supercell, on paths from nudged elastic bands in the learned potential PET-OMat", "program": "The DFT code, with UPET 0.3.1 and ASE 3.30 for the paths", "known_error": ""}, "notes": ["The barrier is the least energy, above the lowest form of one isolated vacancy, at which the hops that were found join into one network in three directions. The energy to make the vacancy, its binding to other defects, and zero-point motion are left out.", "The supercell has 60 atoms and repeats every 9.4 Å, with the crystal's lattice held. The vacancy is neutral, since the crystal is a metal.", "The potential's own figures and the size corrections come from structures that the learned potential PET-OMat relaxed and DFT didn't. The potential was trained on PBE.", "Each energy has its own size correction, for the strain between the defect and its periodic copies, which the potential finds in a cell of 300 atoms.", "For such a defect a potential can be much farther from DFT than for a simple ion in a salt. PET-OMat takes no spins as input, and learned mostly from parallel ones.", "An element's sites are numbered in the order in which the structure lists them.", "The search follows a limited number of forms and hops, and can miss a lower path.", "Fixed settings of the search for hops, unless a run says otherwise: BFGS relaxes the defect's forms to 0.015 eV/Å or for 150 steps, whichever comes first. Each hop is first relaxed halfway along, in up to 5 of the roomiest ways past the atoms in between. Only hops that may bear on a barrier, and a few more, get a band, by one of those ways. Another way gets one only if its middle lies below that band's top, so a lower way can be missed. A band starts with 5 to 9 images between its ends, and has springs of 1 eV/Å² and the improved tangent. FIRE moves it to 0.3 eV/Å or for 25 steps, and then, with its top image climbing and looser limits for the others, to 0.04 eV/Å or for 80 steps. A band that passes a resting place is split there. A top image that hasn't settled is then moved on its own, by BFGS. A hop is given up if its ends relax to other places, if over 0.12 eV/Å is left on its top image, or if an atom jumps over 2.2 Å between images. In a larger cell BFGS relaxes each form and saddle to 0.01 eV/Å or for 110 steps, with a saddle kept from moving along its unstable mode, or along its band if none is found. It counts as lost there if its fastest atom's distance to one of its 4 nearest neighbours changes by over 0.3 Å. Any band still running 120 minutes into the search is stopped, and so is any relaxation at 180 minutes.", "Fixed settings of the denser bands in PET-OMat: up to 12 hops that still have no saddle, and may decide the easiest path or the barrier that was asked for, get such bands from two starts, and keep the lower. Those have 7 to 35 images between their ends, whatever number the run has set, and springs of 5 eV/Å². FIRE moves them whole for up to 250 steps, and only then do their top images climb, by BFGS. They are given up 220 minutes into the search, and in this potential the search's other two limits on time are 180 minutes longer than usual.", "Fixed settings of DFT's correction of a hop: it takes up to 10 quasi-Newton steps, which start from the potential's force constants and move no atom over 0.2 Å. They end once the next is predicted to change the energy by under 0.02 eV, or 0.06 after the last that is allowed, and that change is added. A saddle whose first forces reach 0.15 eV/Å (rms) is also tested by a step off it, if any step is left.", "The remaining notes are on the crystal's structure and ground state.", "r²SCAN can give a metal moments that are too large, or that the real one lacks, and can choose the wrong order."], "values": {"barrier_in_all_three_directions_eV": 1.68, "hops_calculated_in_DFT": [{"between": "Ni2 and Ni3", "length_Å": 2.7, "direction": "in the ac plane", "saddle_above_the_lowest_form_eV": 1.68}], "energy_above_the_lowest_form_eV": {"Ni1": 0.0, "Ni2": 0.04, "Ni3": 0.1}, "neighbours_of_the_moving_atom": {"at_the_limiting_saddle": "4 Pd at 2.41 Å and 4 Ni at 2.82 Å", "nearest_other_atom_there": "Pd at 3.40 Å", "nearest_Pd_there_had_they_not_moved": "2.22 Å", "nearest_Pd_when_it_is_on_its_lattice_site": "5 at 2.54 to 2.60 Å"}, "size_correction_in_the_barrier_eV": -0.03, "by_the_learned_potential_alone": {"barrier_in_all_three_directions_eV": 1.71, "energies_along_the_limiting_hop_without_size_correction_eV": [0.04, 0.4, 1.27, 1.73, 1.31, 0.45, 0.12], "limiting_hop_bows_by_Å": 0.0}}, "structure": {"cell": {"a": 13.344, "b": 2.651, "c": 9.717, "beta": 117.99}, "sites": [["Ni", "2a", 0, 0, 0], ["Ni", "4i", 0.1296, 0, 0.7455], ["Ni", "4i", 0.1661, 0, 0.495], ["Ni", "4i", 0.4705, 0, 0.7446], ["Pd", "2d", 0, 0.5, 0.5], ["Pd", "4i", 0.1994, 0, 0.258], ["Pd", "4i", 0.3404, 0, 0.0082]], "relaxed_in": "r²SCAN", "starting_structure": "a calculated one from the Alexandria database"}, "ground_state": {"method": "r²SCAN", "program": "dft", "energy_above_hull_meV_per_atom": 68, "magnetic_order": "ferromagnetic"}, "notes_on_the_results": {"notes": ["As the potential relaxes it, without DFT, the vacancy is lowest at Ni1. It is 0.03 eV higher at Ni2, 0.11 eV higher at Ni3 and 0.23 eV higher at Ni4.", "For the lowest vacancy and 1 of the other forms, DFT's energy is that of a structure which the potential relaxed and DFT didn't, since DFT's forces on it were already small. The path also needs 4 other kinds of hop, with lower saddles, which this calculation left to the potential. Only hops between Ni's own sites were tried, though in an alloy a path through another element's may be lower.", "The supercell's net moment is 36.6 μB with the vacancy at rest, and 36.5 at the saddle, where the moving Ni has 1.1. Each was started from one pattern of spins, and other states of the spins or orbitals, which weren't searched, could shift the barrier.", "On the potential's vacancy and saddle, r²SCAN found forces of 0.06 eV/Å (rms). Relaxing the saddle in r²SCAN moved atoms by up to 0.04 Å. That took 1 step for the saddle.", "Of 13 candidate hops, the potential has a finished band for 9. With no correction for the cell's size, it has the limiting hop's top at 1.73 eV. The lowest hops that this calculation left to the potential are one from Ni2 to Ni4, of 2.50 Å in the ab plane, with its top at 0.83 eV; one from Ni1 to Ni4, of 2.67 Å, at 0.95 eV; one from Ni4 to Ni4, of 2.65 Å along b, at 0.96 eV. Those with no finished band include one from Ni2 to Ni3, of 3.52 Å in the ac plane, whose roughly relaxed middle lies at 2.51 eV.", "The easiest path, which crosses the crystal along b, takes 0.81 eV, by a calculation that rests partly on structures which only the potential relaxed.", "In the supercell the potential has 0.83 eV for the saddle that limits its own easiest path, and on the same structures, with no atom moved, a second potential, MACE-MPA-0, has 0.83 eV."]}, "run_times": {"this_property": ["The learned potential PET-OMat, relaxations and nudged elastic bands for a vacancy's hops, then single points of the smaller cell in MACE-MPA-0 (59 atoms, at least 9 paths, minima and saddles relaxed again with 299 atoms): 5.3 min on 16 vCPUs (AMD EPYC).", "The learned potential PET-OMat, finite-difference Hessian to precondition DFT's steps, 4 runs (59 atoms): 42 to 48 s each on 4 vCPUs (AMD EPYC), summing to 3.0 min.", "r²SCAN single point, 6 runs (59 atoms, 80 k-points, spin-polarised): 3.2 to 6.3 min each on 16 vCPUs, summing to 28 min.", "Together these used 9.2 vCPU-hours."]}}